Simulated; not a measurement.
{"formula": "HfZrPd2Cu2Ga2", "space_group": "P-4m2", "property": "optical response and colour of a metal", "method": {"name": "r²SCAN", "program": "dft", "known_error": "In our tests on 21 metals, its reflectance near 633 nm missed the measured one by 4 percentage points in the median, but by 19 to 28 in copper, TiN and AuAl₂, and in an earlier test by 38 in VN."}, "notes": ["The spectrum is that of independent particles, without local fields or spin–orbit coupling. The free electrons' damping isn't calculated, but taken as 0.1 eV. The transitions between bands are smeared by 0.1 eV, and their lifetimes, which would smooth peaks and dips, are left out.", "A reflectance is a flat surface's at normal incidence, and the colour is that of its mirror reflection in daylight. They and ε are means over polarisations. The film is free-standing and has that mean ε, and the sunlight is AM1.5G. The sphere is far smaller than the wavelength, and a value for a range is a mean over photon energy. The dip is the lowest clear local minimum from 390 to 750 nm, and its place is only rough.", "r²SCAN puts the filled d bands of Cu too high, so any transitions from them begin too low, in a true metal by some tenths of an eV.", "The lowest plasmon is taken as the first energy at which ε₁ rises through zero with an ε₂ under 2, or under 5 if that zero is sharp. The strongest peak of energy loss can lie far higher. Over 8 eV ε₁ often grazes zero, so the plasmon can be many eV wide, and another zero could have counted. Its energy hasn't been tested against measurement."], "values": {"unscreened_plasma_energy_of_free_electrons_eV": 3.99, "polarisation_of_plasmon_and_onset": "none, as they are those of the mean ε", "lowest_plasmon_eV": 14.06, "interband_onset_eV": null, "reflectance_percent": {"450 nm": 41, "550 nm": 44, "633 nm": 51, "650 nm": 52}, "permittivity_at_633_nm": {"ε1": 0.67, "ε2": 18}, "dip_in_reflectance": {"wavelength_nm": 390, "reflectance_percent": 38}, "interband_ε2": {"0.5 eV": 5.9, "0.75 eV": 24, "1 eV": 29, "1.25 eV": 29, "1.5 eV": 25, "2 eV": 17, "3 eV": 12, "5 eV": 14}, "colour_CIELAB": {"L*": 73, "a*": 5, "b*": 4, "C*": 6}, "sunlight_absorbed_by_an_opaque_piece_percent": 49, "daylight_through_a_10_nm_film_percent": 31, "width_of_hyperbolic_range_eV": 0.0, "absorption_of_a_small_sphere_in_water_um2_per_um3": {"400 to 700 nm": 15, "700 to 1350 nm": 5.0}, "mean_interband_ε2_from_800_to_2500_nm": 25}, "structure": {"cell": {"a": 4.429, "c": 6.344}, "sites": [["Hf", "1a", 0, 0, 0], ["Zr", "1c", 0.5, 0.5, 0.5], ["Pd", "2g", 0, 0.5, 0.2457], ["Cu", "2g", 0, 0.5, 0.7547], ["Ga", "1b", 0.5, 0.5, 0], ["Ga", "1d", 0, 0, 0.5]], "relaxed_in": "r²SCAN", "starting_structure": "a calculated one from the Open Quantum Materials Database"}, "ground_state": {"method": "r²SCAN", "program": "dft", "energy_above_hull_meV_per_atom": 65, "magnetic_order": "none"}, "notes_on_the_results": {"notes": ["The mean ε₁ first rises through zero at 0.58 eV, but with an ε₂ of 23 that is too damped to count as a plasmon. The lowest zero that is sharp, or has little loss, is the plasmon at 14.06 eV.", "Up to 8 eV, the mean ε₂ of the transitions between bands has local peaks of 30 at 1.1 eV and 15 at 4.0 eV. It is already over 1 at 0.3 eV, the lowest energy that is looked at, so no onset is given. A clear window, in which it stays under 1 just above the plasmon, is looked for only where the plasmon lies under 5 eV.", "The absorption of a small sphere of it in water has no strong, clear peak between 0.5 and 5 eV, but rises to 35 μm² per μm³ by 5 eV. The sphere's plasmon needs ε₁ near −3.5 and a small ε₂."]}, "run_times": {"this_property": ["r²SCAN single point with independent-particle optics (8 atoms, 490 k-points, 245-point k-mesh for the optics, 130 bands, k·p interpolation between the k-points): 90 s on 4 vCPUs (AMD EPYC)."]}}